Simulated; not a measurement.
{"material": "amorphous Ge₁₇Se₅₀Te₃₃", "nominal_atomic_percent": {"Ge": 17.0, "Se": 50.0, "Te": 33.0}, "how_its_cells_were_made": "A learned potential (a NEP) cooled 6 melts of about 100 atoms (starting temperature 1200 K) at 0.7 K/ps, under 0.3 GPa, and another, PET-MAD, annealed them. VASP, in r²SCAN+rVV10 without spin, then relaxed each glass's atoms and volume at 0 K. The melts were cooled under a load, which was chosen to bring six trial glasses near their measured densities. So fast a quench leaves more disorder than a real glass has, and the composition may really crystallise or unmix.", "cells": 6, "density": {"method": "The volume that VASP's r²SCAN+rVV10 gave after the learned potential's quench.", "known_error": "It was about 4% under the measured density in 32 chalcogenide glasses and films.", "g_per_cm3": 4.79}, "thermal_conductivity": {"method": "Calculated by the harmonic theory of Allen and Feldman, in r²SCAN+rVV10 without spin, by our plane-wave PAW DFT code. That relaxed each cell's atoms again at its volume, to 0.003 eV/Å, and found its force constants by perturbation theory, at 300 eV and Γ. They were interpolated to 4×4×4 wavevectors, with the long-ranged forces of the Born charges. Those forces are left out in cells 1 and 6, where the filled and empty levels at that k-point, which may be a defect's, lie within 0.5 eV, and the levels there are smeared by 0.05 eV. A mode's diffusivity sums its couplings to the others by the heat flux, and we gave that sum's delta function a Gaussian's standard deviation of 0.32 to 0.33 meV, which is four spacings of the lower half of the modes. The modes have Bose–Einstein statistics, and the structure is frozen at every temperature. Anharmonicity, the long free paths of sound waves, any electrons' heat and a film's interfaces are left out.", "known_error": "It usually reads low, and it failed its check on changes. For about 35 chalcogenide glasses and films at room temperature, it gave a median of about 0.75 of the measured value, and 0.6 to 1.15 for eight in ten. Most bulk selenides read about 0.7, as did Ge₂Sb₂Te₅, the best-measured film, while one laboratory's films and two Te-rich glasses mostly read high. It followed the changes among bulk Ge–Ga–Se glasses, but among like tellurides it did worse than assuming none. Other temperatures are unchecked, and many such glasses soften or crystallise below 600 K.", "numerical_tests": "In tests on about ten chalcogenide cells, another k-point moved the value at 300 K by up to 4%, and the recommended 500 eV by about 1% at most. Leaving out the Born charges' forces lowered it by 2 to 6%. VASP's force constants, with our own sum, gave 7% more in one cell. Twice the atoms moved GeSe₂'s by −1 ± 3%.", "cautions": ["Some of these results are doubtful; see the notes after them."], "at_300_k_w_per_m_k": 0.128, "its_standard_error_over_the_cells": 0.001, "by_cell_at_300_k_w_per_m_k": {"1": 0.129, "2": 0.129, "3": 0.126, "4": 0.122, "5": 0.127, "6": 0.132}, "thermal_diffusivity_at_300_k_mm2_per_s": 0.105, "by_temperature_w_per_m_k": {"100 K": 0.119, "150 K": 0.124, "200 K": 0.126, "250 K": 0.127, "300 K": 0.128, "400 K": 0.128, "500 K": 0.129, "600 K": 0.129}, "notes_on_the_results": {"cautions": ["In cells 4 and 6, some interpolated modes away from Γ are imaginary, and are left out."]}}, "minimum_thermal_conductivity": {"method": "Cahill and Pohl's formula, for comparison, with the speeds of sound from Voigt's averages of VASP's r²SCAN+rVV10 elastic constants. For those a learned potential proposed how the ions follow a strain.", "known_error": "It reads high. For about 35 chalcogenides, the value at 300 K was a median 1.3 times the measured one, and 1.1 to 2.1 for eight in ten. Such cells' Young's moduli average about 14% under the measured ones, so the speeds are probably a little low.", "longitudinal_and_transverse_speeds_km_per_s": [2.16, 1.17], "at_300_k_w_per_m_k": 0.24, "at_high_temperature_w_per_m_k": 0.25}, "thermodynamics": {"method": "Our harmonic sums over the same r²SCAN+rVV10 modes of our DFT code, at constant volume.", "known_error": "They weren't checked against measurements. They leave out anharmonicity, expansion, the glass transition and the configurational entropy.", "heat_capacity_j_per_g_k": {"100 K": 0.196, "150 K": 0.227, "200 K": 0.242, "250 K": 0.249, "300 K": 0.254, "400 K": 0.259, "500 K": 0.261, "600 K": 0.262}, "vibrational_entropy_at_300_k_j_per_k_and_mole_of_atoms": 44.4, "zero_point_energy_mev_per_atom": 23.8}, "vibrations": {"method": "Our sums over the same harmonic r²SCAN+rVV10 modes and Allen–Feldman diffusivities of our DFT code, with the cells pooled. A participation ratio is 1 where all atoms share a mode's energy equally.", "known_error": "They weren't checked against measurements. In four cells of various glasses, VASP's wavenumbers agreed within about 5 cm⁻¹ (root mean square). So small a cell describes the lowest band poorly, and overstates a localised mode's participation ratio.", "columns": ["per cent of the modes", "their mean diffusivity in mm²/s", "per cent of the conductivity at 300 K", "their mean participation ratio at Γ", "per cent of the infrared intensity at Γ, by the Born charges of cells 2, 3, 4 and 5"], "by_wavenumber_per_cm": {"0 to 20": [3.5, 0.416, 14.5, 0.37, 0.3], "20 to 40": [10.4, 0.26, 26.9, 0.44, 1.8], "40 to 60": [12.7, 0.186, 23.5, 0.44, 3.8], "60 to 80": [12.4, 0.133, 16.3, 0.42, 5.1], "80 to 100": [11.5, 0.088, 9.9, 0.37, 5.6], "100 to 120": [7.1, 0.05, 3.5, 0.27, 5.4], "120 to 140": [4.5, 0.024, 1.1, 0.17, 3.2], "140 to 160": [3.0, 0.012, 0.3, 0.07, 5.4], "160 to 180": [4.7, 0.014, 0.6, 0.09, 6.6], "180 to 200": [5.3, 0.01, 0.5, 0.08, 5.2], "200 to 220": [5.4, 0.011, 0.5, 0.07, 5.0], "220 to 240": [3.7, 0.005, 0.2, 0.05, 5.8], "240 to 260": [4.1, 0.019, 0.7, 0.09, 17.9], "260 to 280": [5.0, 0.019, 0.8, 0.1, 16.0], "280 to 300": [4.3, 0.013, 0.5, 0.09, 7.7], "300 to 320": [2.2, 0.01, 0.2, 0.07, 4.9], "320 to 340": [0.1, 0.001, 0.0, 0.03, 0.3]}}, "dielectric_response": {"method": "Perturbation theory in r²SCAN+rVV10 by our DFT code, on one shifted k-point, with the ions' part from the harmonic modes at Γ. One soft mode can dominate that part in a cell, so these are medians over cells 2, 3, 4 and 5.", "known_error": "These weren't checked against measurements, and defect levels in a quenched cell's gap can inflate them. In 99 chalcogenide cells the electronic constant was a median 6% above that of a method in VASP, and the static one 9%. In cells 2, 4 and 5, the program warned that the k-points may be too few for this response.", "electronic_dielectric_constant": 9.75, "static_dielectric_constant": 16.8, "mean_born_charges_e": {"Ge": 2.56, "Se": -1.2, "Te": 0.5}}, "run_times": ["r²SCAN+rVV10 relaxation, perturbation theory and Allen–Feldman sums in our DFT code, 2 runs (100 atoms): 1,652 to 2,533 s each on 16 vCPUs (AMD EPYC, Intel Xeon).", "r²SCAN+rVV10 relaxation, perturbation theory with a field and Allen–Feldman sums in our DFT code, 4 runs (100 atoms): 1,089 to 2,991 s each on 16 vCPUs (AMD EPYC)."]}